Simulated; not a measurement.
{"formula": "Cu2CdSiS4", "space_group": "Pmn2_1", "property": "formation and cohesive energy", "units": {"formation energy": "eV per atom", "cohesive energy": "eV per atom"}, "notes": ["These energies are for 0 K, without zero-point motion, and without spin–orbit coupling unless their method names it.", "The starting structure is a calculated one from the Materials Project, with 16 atoms in the primitive cell.", "A method without structure_from relaxed the crystal itself. Its time sums all of its runs on this crystal, with any search of magnetic orders. A method with structure_from starts from that ground state, whose runs its time leaves out, and so does one with relaxed_again_from, which then relaxes the crystal by its own method. Runs on elements and free atoms, which many crystals share, are mostly left out too. Machines differ, so like runs' times can differ severalfold. K-points are counted before symmetry."], "calculated": {"the local density approximation": [{"method": "LDA", "program": "our DFT code", "notes": ["Its PAW files were made for PBE, and in tests two programs' LDA formation energies typically differed by 0.01 eV per atom, and by 0.02 in oxides."], "values": {"formation energy": -0.574}, "vCPU_hours": 0.11, "longest_run": "Our DFT code, LDA single point with band energies (16 atoms, 36 k-points, bands at 72 k-points): 27 s on 4 vCPUs (AMD EPYC)"}], "GGAs": [{"method": "BLYP", "program": "our DFT code", "values": {"formation energy": -0.54}, "vCPU_hours": 0.29, "longest_run": "Our DFT code, BLYP single point with band energies (16 atoms, 72 k-points, bands at 92 k-points): 32 s on 16 vCPUs (Intel Xeon)"}, {"method": "PBE", "program": "VASP 6.6.1", "values": {"formation energy": -0.519}}, {"method": "PBE", "program": "our DFT code", "values": {"formation energy": -0.521}, "vCPU_hours": 0.2, "longest_run": "Our DFT code, PBE single point (16 atoms, 120 k-points): 30 s on 4 vCPUs (AMD EPYC)"}, {"method": "PBEsol", "program": "our DFT code", "values": {"formation energy": -0.548}, "vCPU_hours": 0.1, "longest_run": "Our DFT code, PBEsol single point with band energies (16 atoms, 36 k-points, bands at 72 k-points): 26 s on 4 vCPUs (AMD EPYC)"}, {"method": "PBEsol", "program": "VASP 6.6.1", "values": {"formation energy": -0.546}}, {"method": "revPBE", "program": "our DFT code", "values": {"formation energy": -0.472}, "vCPU_hours": 0.23, "longest_run": "Our DFT code, revPBE relaxation (16 atoms, 36 k-points, 7 steps): 32 s on 4 vCPUs (AMD EPYC)"}, {"method": "RPBE", "program": "our DFT code", "values": {"formation energy": -0.468}, "vCPU_hours": 0.2, "longest_run": "Our DFT code, RPBE relaxation (16 atoms, 36 k-points, 7 steps): 21 s on 4 vCPUs (AMD EPYC)"}], "GGAs with dispersion forces": [{"method": "BEEF-vdW", "program": "VASP 6.6.1", "values": {"formation energy": -0.525}}, {"method": "optB86b-vdW", "program": "VASP 6.6.1", "values": {"formation energy": -0.548}}, {"method": "optB88-vdW", "program": "VASP 6.6.1", "values": {"formation energy": -0.571}}, {"method": "PBE+D3", "program": "our DFT code", "values": {"formation energy": -0.528}, "vCPU_hours": 0.11, "longest_run": "Our DFT code, PBE+D3 single point with band energies (16 atoms, 36 k-points, bands at 72 k-points): 27 s on 4 vCPUs (AMD EPYC)"}, {"method": "rev-vdW-DF2", "program": "VASP 6.6.1", "values": {"formation energy": -0.556}}, {"method": "revPBE+D3", "program": "our DFT code", "values": {"formation energy": -0.509}, "vCPU_hours": 0.11, "longest_run": "Our DFT code, revPBE+D3 single point with band energies (16 atoms, 36 k-points, bands at 72 k-points): 36 s on 4 vCPUs (AMD EPYC)"}, {"method": "rVV10", "program": "VASP 6.6.1", "values": {"formation energy": -0.545}}, {"method": "vdW-DF-cx", "program": "VASP 6.6.1", "values": {"formation energy": -0.54}}, {"method": "vdW-DF2", "program": "VASP 6.6.1", "values": {"formation energy": -0.575}}, {"method": "vdW-DF3-opt2", "program": "VASP 6.6.1", "values": {"formation energy": -0.558}}], "meta-GGAs": [{"method": "LAK", "program": "VASP 6.6.1", "values": {"formation energy": -0.694}}, {"method": "MS2", "program": "VASP 6.6.1", "values": {"formation energy": -0.484}}, {"method": "OFR2", "program": "VASP 6.6.1", "notes": ["In our tests this functional took one or more elements, which it isn't run on, to energies that seem too low by over 0.1 eV per atom. A compound could do the same."], "values": {"formation energy": -0.563}}, {"method": "revTPSS", "program": "VASP 6.6.1", "notes": ["In our tests this functional took one or more elements, which it isn't run on, to energies that seem too low by over 0.1 eV per atom. A compound could do the same."], "values": {"formation energy": -0.436}}, {"method": "r²SCAN", "program": "our DFT code", "values": {"formation energy": -0.641, "cohesive energy": 3.81}, "vCPU_hours": 0.23, "longest_run": "Our DFT code, r²SCAN single point (16 atoms, 120 k-points): 49 s on 4 vCPUs (Intel Xeon)"}, {"method": "r²SCAN", "program": "VASP 6.6.1", "values": {"formation energy": -0.646, "cohesive energy": 3.8}}, {"method": "r²SCAN", "program": "ABINIT 10.8.3", "values": {"formation energy": -0.644}}, {"method": "r²SCAN+D3", "program": "our DFT code", "values": {"formation energy": -0.637}, "vCPU_hours": 0.17, "longest_run": "Our DFT code, r²SCAN+D3 relaxation (16 atoms, 36 k-points, 6 steps): 31 s on 4 vCPUs (AMD EPYC)"}, {"method": "r²SCAN+D4", "program": "our DFT code", "values": {"formation energy": -0.646}, "vCPU_hours": 0.13, "longest_run": "Our DFT code, r²SCAN+D4 single point (16 atoms, 150 k-points): 26 s on 4 vCPUs (AMD EPYC)"}, {"method": "r²SCAN+rVV10", "program": "our DFT code", "values": {"formation energy": -0.64, "cohesive energy": 3.98}, "vCPU_hours": 0.23, "longest_run": "Our DFT code, r²SCAN+rVV10 single point (16 atoms, 36 k-points, spin-polarised): 38 s on 4 vCPUs (AMD EPYC)"}, {"method": "r²SCAN-L", "program": "VASP 6.6.1", "notes": ["In our tests this functional took one or more elements, which it isn't run on, to energies that seem too low by over 0.1 eV per atom. A compound could do the same."], "values": {"formation energy": -0.599}}, {"method": "SCAN", "program": "VASP 6.6.1", "values": {"formation energy": -0.632}}], "hybrid functionals": [{"method": "B3LYP", "program": "our DFT code", "values": {"formation energy": -0.673}, "vCPU_hours": 0.8, "longest_run": "Our DFT code, B3LYP relaxation (16 atoms, 3×3×3 k-mesh, 6 steps): 77 s on 16 vCPUs (AMD EPYC)"}, {"method": "HSE06", "program": "our DFT code", "values": {"formation energy": -0.66}, "vCPU_hours": 0.59, "longest_run": "Our DFT code, HSE06 relaxation (16 atoms, 3×3×3 k-mesh, 5 steps): 52 s on 16 vCPUs (AMD EPYC)"}, {"method": "HSE06+D3", "program": "our DFT code", "values": {"formation energy": -0.649}, "vCPU_hours": 0.87, "longest_run": "Our DFT code, HSE06+D3 relaxation (16 atoms, 3×3×3 k-mesh, 5 steps): 1.7 min on 16 vCPUs (Intel Xeon)"}, {"method": "HSEsol", "program": "our DFT code", "values": {"formation energy": -0.679}, "vCPU_hours": 1.4, "longest_run": "Our DFT code, HSEsol relaxation (16 atoms, 3×3×3 k-mesh, 4 steps): 2.6 min on 16 vCPUs (AMD EPYC)"}, {"method": "PBE0", "program": "our DFT code", "values": {"formation energy": -0.669}, "vCPU_hours": 0.81, "longest_run": "Our DFT code, PBE0 relaxation (16 atoms, 3×3×3 k-mesh, 5 steps): 70 s on 16 vCPUs (AMD EPYC)"}, {"method": "r²SCAN0", "program": "our DFT code", "values": {"formation energy": -0.754}, "vCPU_hours": 0.87, "longest_run": "Our DFT code, r²SCAN0 single point with band energies (16 atoms, 54 k-points, bands at 1 k-point): 66 s on 16 vCPUs (Intel Xeon)"}, {"method": "r²SCANh", "program": "our DFT code", "values": {"formation energy": -0.688}, "vCPU_hours": 0.78, "longest_run": "Our DFT code, r²SCANh single point with band energies (16 atoms, 54 k-points, bands at 1 k-point): 69 s on 16 vCPUs (Intel Xeon)"}]}, "without_a_value": [{"methods": ["AM05 in VASP"], "why": "It ran, and gave no value of this that we count. Its report says: Elemental S couldn't be calculated in AM05, so there is no formation energy."}]}